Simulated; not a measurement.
{"formula": "NaSr3PtO6", "space_group": "R-3c", "property": "magnetic ordering temperature, exchange couplings and magnons", "method": {"name": "r²SCAN linear response, with a classical Monte Carlo", "program": "The DFT code and UppASD 6.0.2"}, "notes": ["These values belong to the calculated collinear order, which may well not be the real one, and another order would have others.", "The spins are turned slightly, with all the electrons free to relax, and the energy is mapped on E = −Σ J e·e over pairs of unit vectors, so a positive J favours parallel spins.", "The Curie–Weiss temperature is much rougher than an ordering temperature, and can have the wrong sign where couplings compete.", "A coupling's neighbours are the number of such pairs that an atom of its first site has, on average.", "The values leave out spin–orbit coupling.", "The remaining notes are on the crystal's structure and ground state.", "Without a U, r²SCAN can turn an insulating oxide or halide with moments into a metal.", "The magnetic orders were compared without spin–orbit coupling, which is strong on Pt, and can change which is lowest.", "r²SCAN can give a metal moments that are too large, or that the real one lacks, and can choose the wrong order."], "caution": "Some of these results are doubtful; see the notes after them.", "values": {"curie_temperature_K": 129, "mean_field_temperature_K": 180, "curie_weiss_temperature_K": 180, "model_keeps_the_order": true, "magnon_bandwidth_meV": 193, "spin_wave_stiffness_meV_Å2": 407, "exchange_stiffness_pJ_per_m": 1.0, "mean_spins_with_what_they_induce_μB": {"Pt": 0.99}, "chief_couplings": [{"pair": "Pt–Pt", "distance_Å": 5.78, "neighbours": 2, "J_meV": 4.55}, {"pair": "Pt–Pt", "distance_Å": 5.88, "neighbours": 6, "J_meV": 6.85}, {"pair": "Pt–Pt", "distance_Å": 6.76, "neighbours": 6, "J_meV": 0.29}, {"pair": "Pt–Pt", "distance_Å": 9.5, "neighbours": 6, "J_meV": -0.26}, {"pair": "Pt–Pt", "distance_Å": 9.62, "neighbours": 6, "J_meV": -0.37}]}, "structure": {"cell": {"a": 9.624, "c": 11.558}, "sites": [["Na", "6a", 0, 0, 0.25], ["Sr", "18e", 0.3591, 0, 0.25], ["Pt", "6b", 0, 0, 0], ["O", "36f", 0.0233, 0.18, 0.3992]], "relaxed_in": "r²SCAN", "starting_structure": "a calculated one from the Open Quantum Materials Database"}, "ground_state": {"method": "r²SCAN", "program": "dft", "energy_above_hull_meV_per_atom": 0, "magnetic_order": "ferromagnetic"}, "notes_on_the_results": {"notes": ["An oxide or a halide without a gap is often a false metal, whose couplings can be far from the real crystal's.", "In this calculation it is a metal.", "All of one atom's couplings add up to: Pt +46.5 meV. The model fades them out between 12 and 24 Å, and each sum is of the faded ones, though the chief couplings are given whole.", "In the model this order is stable against every small turn, so no spiral, canting or other order lies lower.", "Moments this small change their size as they turn, which the model leaves out, so the temperatures may be wrong by a factor of two or more.", "The magnons are from linear spin-wave theory without anisotropy. Their stiffness is the geometric mean of three principal values that run from 280 to 490 meV Å². The higher magnons would be broadened by the electrons' spin flips. The model holds these small moments at a fixed size, so its magnons may be far off.", "The response is on a k-mesh of 275 points, with a smearing of 0.1 eV.", "A metal's distant couplings converge slowly. In our test on 142 metals of up to 16 atoms, by the force theorem, a k-mesh 1.5 times as fine, with the couplings faded out by 36 Å, changed the mean-field temperature by a median 1%. It changed those stiffnesses and magnon speeds that we would give as values by a median 3%, and one in ten by over 14%, and it reversed the order's stability against small turns in 9 of the metals.", "The remaining notes are on the crystal's structure and ground state.", "The Pt ions lie on a symmetry axis and, by a rough count from the net moment, may have their d level partly filled. Uniform strains that split it led to no clearly lower state, but no run started from a Jahn–Teller distortion that alternates from ion to ion. So r²SCAN could have missed a gap that needs such a distortion, or an order of the orbitals or charges.", "The ground state's Fermi level lies about 0.3 eV below a gap of about 2.8 eV, with 2 holes between them for every 22 atoms."]}, "run_times": {"this_property": ["r²SCAN single point (22 atoms, 54 k-points, spin-polarised, light settings): 28 s on 4 vCPUs (Intel Xeon).", "r²SCAN single point with exchange couplings (22 atoms, 275 k-points, spin-polarised): 7.2 min on 8 vCPUs (Intel Xeon).", "UppASD, classical Heisenberg Monte Carlo temperature scan with the model's ground state and spin waves (2 spins and 344 couplings per cell, supercells of some thousands of spins): 2.9 min on 2 vCPUs (AMD EPYC).", "Together these used 65 vCPU-minutes."]}}